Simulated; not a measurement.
{"formula": "HfAgAu", "space_group": "I4mm", "property": "optical response and colour of a metal", "method": {"name": "r²SCAN", "program": "dft", "known_error": "In our tests on 21 metals, its reflectance near 633 nm missed the measured one by 4 percentage points in the median, but by 19 to 28 in copper, TiN and AuAl₂, and in an earlier test by 38 in VN."}, "notes": ["The spectrum is that of independent particles, without local fields or spin–orbit coupling. The free electrons' damping isn't calculated, but taken as 0.1 eV. The transitions between bands are smeared by 0.1 eV, and their lifetimes, which would smooth peaks and dips, are left out.", "A reflectance is a flat surface's at normal incidence, and the colour is that of its mirror reflection in daylight. They and ε are means over polarisations. The film is free-standing and has that mean ε, and the sunlight is AM1.5G. The sphere is far smaller than the wavelength, and a value for a range is a mean over photon energy. The dip is the lowest clear local minimum from 390 to 750 nm, and its place is only rough.", "r²SCAN puts the filled d bands of Ag and Au too high, so any transitions from them begin too low, in a true metal by some tenths of an eV. These are the figures of the magnetic order that is given, and can change much with that order. The plasma energy and colour can be far off if the moments are false.", "The lowest plasmon is taken as the first energy at which ε₁ rises through zero with an ε₂ under 2, or under 5 if that zero is sharp. The strongest peak of energy loss can lie far higher. Over 8 eV ε₁ often grazes zero, so the plasmon can be many eV wide, and another zero could have counted. Its energy hasn't been tested against measurement."], "caution": "The crystal's structure or ground state is in some doubt; see the notes after the results.", "values": {"unscreened_plasma_energy_of_free_electrons_eV": 3.32, "least_unscreened_plasma_energy_over_polarisations_eV": 2.83, "polarisation_of_plasmon_and_onset": "across c", "lowest_plasmon_eV": 11.24, "interband_onset_eV": null, "reflectance_percent": {"450 nm": 51, "550 nm": 51, "633 nm": 47, "650 nm": 46}, "permittivity_at_633_nm": {"ε1": 10, "ε2": 18}, "dip_in_reflectance": {"wavelength_nm": 670, "reflectance_percent": 46}, "interband_ε2": {"0.5 eV": 20, "0.75 eV": 22, "1 eV": 24, "1.25 eV": 25, "1.5 eV": 20, "2 eV": 19, "3 eV": 12, "5 eV": 11}, "colour_CIELAB": {"L*": 76, "a*": -3, "b*": 0, "C*": 3}, "sunlight_absorbed_by_an_opaque_piece_percent": 49, "daylight_through_a_10_nm_film_percent": 21, "width_of_hyperbolic_range_eV": 0.0, "absorption_of_a_small_sphere_in_water_um2_per_um3": {"400 to 700 nm": 13, "700 to 1350 nm": 5.3}, "mean_interband_ε2_from_800_to_2500_nm": 23}, "structure": {"cell": {"a": 3.534, "c": 8.813}, "sites": [["Hf", "2a", 0, 0, 0], ["Ag", "2a", 0, 0, 0.3274], ["Au", "2a", 0, 0, 0.6654]], "relaxed_in": "r²SCAN", "starting_structure": "a calculated one from the Open Quantum Materials Database"}, "ground_state": {"method": "r²SCAN", "program": "dft", "energy_above_hull_meV_per_atom": 75, "magnetic_order": "ferromagnetic", "kind_of_order_is_decided_in_this_method": false}, "notes_on_the_results": {"notes": ["The free electrons' plasma energy is 3.32 eV (3.5 across c and 2.8 along c). The plasmon is given for light polarised across c, where the crystal conducts best. That polarisation's ε₁ first rises through zero at 0.71 eV, but with an ε₂ of 26 that is too damped to count as a plasmon. The lowest zero that is sharp, or has little loss, is the plasmon at 11.24 eV.", "Up to 8 eV, the mean ε₂ of the transitions between bands has local peaks of 25 at 1.2 eV, 22 at 2.2 eV and 11 at 5.0 eV. For light polarised across c, the ε₂ of the transitions between bands is already over 1 at 0.3 eV, the lowest energy that is looked at, so no onset is given. A clear window, in which it stays under 1 just above the plasmon, is looked for only where the plasmon lies under 5 eV.", "At 633 nm, depending on the polarisation, it reflects 44% across c and 52% along c, a contrast of 8 points.", "Between 0.5 and 5 eV, a small sphere of it in water absorbs with its most prominent peak at 3.44 eV, where its cross-section for each volume is 34 μm² per μm³ and ε is −2.7 + 6.4i for the polarisation that absorbs most. The sphere's plasmon needs ε₁ near −3.5 and a small ε₂.", "From 2.74 eV to 3.60 eV, ε₁ is negative for one polarisation and positive for another, and that is the widest of several such stretches. But to count as hyperbolic it has to be larger in size than ε₂ in both, and no such range is 0.05 eV wide. Within that stretch it comes nearest at 3.42 eV, where ε is 4.4 + 9.6i across c and −3.1 + 6.6i along c.", "The remaining notes are on the crystal's structure and ground state.", "The magnetic order is undecided, since the lowest states are too close to rank with confidence. DFT often gives a metal weak moments that the real one lacks, so this one's may not be real."]}, "run_times": {"this_property": ["r²SCAN single point with independent-particle optics (3 atoms, 4,000 k-points, 55 bands, k·p interpolation between the k-points, spin-polarised): 2.5 min on 4 vCPUs (Intel Xeon)."]}}